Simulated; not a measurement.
{"material": "amorphous SiO₂/largely crystalline HfO₂ with an oxide layer of 50% Ce and 50% Nb", "family": "dipole layers between amorphous silica and largely crystalline hafnia", "design": {"dopant": "Nb", "codopant": "Ce", "share": 50}, "added_cations_1e14_per_cm2": {"Ce": 3.63, "Nb": 3.63}, "method": "Learned potentials made this structure. NEP89 quenched the two films, and PET-MAD relaxed them, and then, with every mass set to 25 u, melted the middle of the stack at 5000 K, held it at 3200 K for 4.5 ps, cooled it to 1400 K in 9 ps and then to 100 K, and relaxed it. r²SCAN at 500 eV (PAW, Γ point, dipole correction) then relaxed it for up to 12 steps, towards 0.12 eV/Å. Atoms tagged 0 stayed where the potentials put them, and those tagged 2 moved as one body. The undoped stacks' and crystalline oxides' values were calculated beforehand in the DFT code, with the same PAW files. A threshold shift is the vacuum step of a blank, which is the same stack with a layer of HfO₂, less this stack's.", "check_against_measurements": "This method missed its check: for six elements, differences between mean shifts were 0.32 V off, where 0.25 was allowed and predicting no change gives 0.44. That supports a large change's direction, and not its size. The other quantities are unchecked. No measured shift was compared for Ce. No measured shift was compared for Nb.", "limits": "There is no silicon channel, gate metal or fixed charge, and the layer was put at the interface by hand. The potentials have no explicit long-range electrostatics. PET-MAD's energies favour large dipoles more than r²SCAN's do, so it probably exaggerates differences between layers. The slab's free faces can set its gap. The melt's height is fixed by an assumed volume for each oxide, which the added thickness mostly repeats.", "note": "This is one small glass. Its step scatters from glass to glass by 0.6 to 1.2 V, depending on the layer, so only the mean of many is a prediction. A state's shares are as the DFT code divides it among the atoms, and another division would give other shares.", "zero_of_the_shifts": "The blank only adds HfO₂ to HfO₂, which should shift nothing, yet its vacuum step lies 0.26 ± 0.05 V from that of the stack with no layer, for an unknown cause. So the zero of these shifts is unsure by about that much, and those from the blank were mostly more negative than the measured ones.", "threshold_shift_of_all_cells_V": {"mean": -0.477, "standard_error": 0.052, "cells": 123, "mean_from_the_stack_with_no_layer": -0.204}, "r2SCAN": {"vacuum_step_hafnia_less_silica_eV": -0.808, "slab_gap_eV": 1.423, "highest_filled_state_shares": {"Si": 0.0, "O": 0.95, "Hf": 0.05, "Ce": 0.0, "Nb": 0.0}, "lowest_empty_state_shares": {"Si": 0.0, "O": 0.03, "Hf": 0.0, "Ce": 0.97, "Nb": 0.0}, "threshold_shift_V": -1.058, "largest_force_left_eV_per_angstrom": 0.094, "dopants": {"Ce": {"effective_coordination_number": 5.34, "oxygen_bond_angstrom": 2.259, "share_of_its_oxygens_on_Si": 0.37, "share_of_its_oxygens_on_Hf": 0.53}, "Nb": {"effective_coordination_number": 4.29, "oxygen_bond_angstrom": 1.89, "share_of_its_oxygens_on_Si": 0.25, "share_of_its_oxygens_on_Hf": 0.6}}, "Si_O_Si_bridges": 43, "oxygens_on_one_Si": 10, "O_O_bonds": 0}, "structure_from_the_learned_potentials": {"cell_angstrom": [10.5, 10.5, 30.0], "elements": "Si O O O O Si O Si O O O O O O O O Si O O O O Si Si O Si Si Si Si O O O O O O O O O Si O O O Si Si O O O Si O Si Si Si Si O O Si O O O O O O O Si Si O O Si Si O Si O O O O O O O Hf O O O O O O Hf Hf Hf Hf Hf Hf Hf O O Hf Hf Hf Hf Hf Hf Hf Hf Hf Hf O O O O O Hf O O O Hf O O Hf O O O O O O O O O O O O O Hf O O Hf O O O O O Hf O O O O O O O Ce O O Ce Nb O O Ce O O O O O Nb Nb O O Nb O O O O Ce O", "tags": "00000110011001011111111110001000100000011011111001110100100101001111111022111212111212111222212111111221221221112122111222122212221122221112211211111111111111111111111111", "positions_angstrom": [[9.438, 1.567, 7.555], [3.667, 6.087, 7.715], [10.252, 8.343, 5.935], [7.912, 2.169, 7.708], [0.241, 3.894, 8.837], [10.422, 6.742, 12.195], [5.035, 2.963, 14.7], [0.986, 3.529, 7.463], [6.335, 0.138, 7.47], [6.943, 5.668, 11.55], [4.075, 6.463, 13.885], [3.45, 8.221, 9.238], [4.907, 9.695, 5.578], [1.339, 1.913, 11.072], [9.073, 8.654, 8.434], [1.553, 5.595, 15.538], [1.288, 7.08, 14.912], [7.43, 0.298, 12.325], [0.092, 5.337, 11.328], [2.166, 8.18, 15.743], [5.571, 8.26, 14.572], [6.375, 7.065, 10.924], [9.028, 0.141, 12.568], [1.17, 6.998, 13.24], [9.929, 4.851, 9.896], [6.342, 1.71, 7.825], [2.511, 9.424, 8.648], [1.383, 8.343, 6.138], [7.933, 8.102, 15.551], [2.467, 2.821, 7.586], [5.47, 8.047, 7.518], [5.261, 2.635, 7.009], [9.513, 1.424, 13.409], [9.355, 0.16, 6.775], [1.267, 4.969, 6.789], [10.402, 2.577, 6.699], [9.43, 6.233, 9.175], [3.481, 10.419, 5.99], [10.253, 1.352, 8.949], [1.7, 10.227, 9.775], [5.444, 6.637, 9.683], [2.72, 5.62, 6.468], [3.402, 10.482, 13.92], [8.606, 3.978, 10.317], [5.75, 1.592, 9.357], [5.465, 7.854, 11.968], [2.672, 2.303, 11.91], [7.583, 8.795, 6.19], [6.082, 9.27, 6.655], [5.309, 2.798, 10.304], [4.599, 7.918, 13.323], [9.122, 7.72, 9.755], [2.229, 6.995, 5.705], [9.912, 0.078, 11.193], [9.071, 9.065, 6.846], [2.196, 9.582, 5.42], [4.382, 4.901, 16.309], [1.453, 8.596, 7.744], [3.56, 4.339, 5.802], [7.649, 7.909, 10.42], [3.37, 10.364, 7.63], [10.21, 7.854, 10.982], [4.518, 7.212, 8.527], [3.714, 2.834, 6.489], [9.286, 9.326, 13.497], [6.392, 3.002, 11.603], [9.05, 7.993, 14.358], [7.103, 4.281, 10.774], [3.803, 2.793, 10.808], [0.53, 0.766, 10.252], [5.967, 4.12, 9.586], [3.457, 1.497, 5.559], [0.3, 9.821, 22.554], [3.804, 2.047, 22.762], [6.759, 5.741, 15.611], [5.203, 7.713, 17.015], [1.068, 8.978, 18.443], [7.303, 0.575, 24.143], [5.599, 3.45, 20.998], [7.299, 9.821, 22.556], [4.041, 3.47, 19.038], [5.605, 5.984, 20.634], [2.046, 5.99, 20.79], [5.551, 6.982, 24.574], [5.408, 7.467, 19.136], [3.802, 0.573, 24.141], [7.362, 4.976, 20.443], [7.18, 9.854, 20.424], [0.508, 4.518, 17.02], [2.051, 8.412, 23.038], [9.052, 3.165, 23.058], [9.05, 4.539, 24.527], [2.053, 1.725, 24.578], [9.399, 1.777, 15.361], [5.552, 8.412, 23.038], [0.379, 9.817, 20.304], [2.343, 2.278, 18.978], [5.614, 2.1, 19.422], [2.155, 7.331, 19.224], [3.851, 4.835, 20.483], [3.711, 10.122, 20.437], [7.301, 5.832, 24.153], [3.801, 5.832, 24.152], [5.589, 8.577, 20.901], [9.051, 6.981, 24.573], [5.55, 9.786, 24.505], [0.244, 3.422, 18.845], [2.049, 4.539, 24.527], [5.553, 3.164, 23.059], [4.83, 0.243, 14.686], [1.795, 0.86, 17.529], [1.935, 0.673, 20.432], [0.301, 5.831, 24.151], [0.87, 5.9, 18.539], [3.8, 4.572, 22.573], [0.302, 0.575, 24.141], [9.27, 7.869, 18.142], [3.937, 1.009, 18.958], [6.661, 9.16, 18.571], [0.3, 4.573, 22.572], [5.551, 4.54, 24.527], [7.302, 4.574, 22.572], [1.987, 8.604, 20.902], [0.302, 2.05, 22.763], [9.054, 9.784, 24.506], [2.05, 6.981, 24.572], [5.495, 0.595, 20.816], [3.802, 7.295, 22.756], [0.3, 7.295, 22.755], [9.052, 8.411, 23.038], [9.13, 5.872, 20.482], [2.09, 3.425, 20.791], [2.053, 3.164, 23.058], [9.052, 1.724, 24.58], [7.301, 7.295, 22.755], [7.304, 2.05, 22.764], [9.056, 3.34, 20.848], [0.326, 3.115, 15.508], [0.344, 4.869, 20.408], [5.554, 1.724, 24.58], [2.053, 9.786, 24.507], [8.744, 2.418, 17.253], [9.035, 9.053, 20.847], [3.797, 9.82, 22.553], [7.205, 3.617, 18.93], [2.274, 3.426, 17.184], [6.174, 9.799, 16.339], [3.784, 6.2, 18.898], [10.282, 7.57, 15.351], [6.386, 1.646, 13.655], [5.088, 6.47, 15.613], [3.438, 9.026, 13.192], [3.743, 8.725, 19.007], [6.576, 3.613, 16.559], [2.405, 3.414, 13.029], [7.025, 6.275, 18.529], [3.398, 1.043, 12.663], [7.54, 1.166, 19.619], [5.921, 1.802, 17.343], [1.297, 9.908, 16.606], [8.986, 2.333, 19.111], [9.118, 5.233, 16.874], [7.731, 2.952, 14.848], [8.277, 6.879, 17.175], [2.205, 0.254, 14.951], [9.092, 6.82, 13.182], [7.486, 0.42, 15.317], [10.039, 0.843, 19.335], [2.906, 3.546, 15.114], [10.153, 10.466, 16.098]]}, "structure_after_r2SCAN": {"cell_angstrom": [10.5, 10.5, 30.0], "elements": "Si O O O O Si O Si O O O O O O O O Si O O O O Si Si O Si Si Si Si O O O O O O O O O Si O O O Si Si O O O Si O Si Si Si Si O O Si O O O O O O O Si Si O O Si Si O Si O O O O O O O Hf O O O O O O Hf Hf Hf Hf Hf Hf Hf O O Hf Hf Hf Hf Hf Hf Hf Hf Hf Hf O O O O O Hf O O O Hf O O Hf O O O O O O O O O O O O O Hf O O Hf O O O O O Hf O O O O O O O Ce O O Ce Nb O O Ce O O O O O Nb Nb O O Nb O O O O Ce O", "tags": "00000110011001011111111110001000100000011011111001110100100101001111111022111212111212111222212111111221221221112122111222122212221122221112211211111111111111111111111111", "positions_angstrom": [[9.438, 1.567, 7.555], [3.667, 6.087, 7.715], [10.252, 8.343, 5.935], [7.912, 2.169, 7.708], [0.241, 3.894, 8.837], [10.517, 6.736, 12.115], [5.164, 3.016, 14.541], [0.986, 3.529, 7.463], [6.335, 0.138, 7.47], [6.923, 5.693, 11.536], [4.181, 6.525, 13.69], [3.45, 8.221, 9.238], [4.907, 9.695, 5.578], [1.342, 1.939, 11.04], [9.073, 8.654, 8.434], [1.679, 5.616, 15.383], [1.404, 7.1, 14.779], [7.482, 0.286, 12.178], [0.172, 5.323, 11.278], [2.286, 8.224, 15.56], [5.647, 8.348, 14.401], [6.408, 7.091, 10.865], [9.071, 0.113, 12.44], [1.277, 7.029, 13.119], [9.942, 4.854, 9.885], [6.342, 1.71, 7.825], [2.511, 9.424, 8.648], [1.383, 8.343, 6.138], [8.027, 8.132, 15.418], [2.467, 2.821, 7.586], [5.47, 8.047, 7.518], [5.261, 2.635, 7.009], [9.596, 1.406, 13.229], [9.355, 0.16, 6.775], [1.267, 4.969, 6.789], [10.402, 2.577, 6.699], [9.43, 6.233, 9.175], [3.481, 10.419, 5.99], [10.253, 1.352, 8.949], [1.747, 10.256, 9.769], [5.482, 6.621, 9.638], [2.72, 5.62, 6.468], [3.456, 10.562, 13.764], [8.618, 3.998, 10.337], [5.762, 1.606, 9.352], [5.497, 7.977, 11.815], [2.709, 2.386, 11.781], [7.583, 8.795, 6.19], [6.082, 9.27, 6.655], [5.314, 2.857, 10.227], [4.647, 8.009, 13.174], [9.167, 7.725, 9.742], [2.229, 6.995, 5.705], [9.96, 0.004, 11.09], [9.071, 9.065, 6.846], [2.196, 9.582, 5.42], [4.523, 4.961, 16.094], [1.453, 8.596, 7.744], [3.56, 4.339, 5.802], [7.709, 7.912, 10.421], [3.37, 10.364, 7.63], [10.298, 7.851, 10.918], [4.518, 7.212, 8.527], [3.714, 2.834, 6.489], [9.358, 9.311, 13.368], [6.355, 3.053, 11.552], [9.148, 7.994, 14.239], [7.108, 4.318, 10.742], [3.779, 2.883, 10.63], [0.564, 0.774, 10.22], [6.021, 4.148, 9.512], [3.457, 1.497, 5.559], [0.474, 9.834, 22.312], [3.978, 2.06, 22.52], [6.925, 5.742, 15.352], [5.388, 7.693, 16.806], [1.214, 8.996, 18.228], [7.477, 0.588, 23.901], [5.779, 3.457, 20.753], [7.473, 9.834, 22.314], [4.207, 3.464, 18.806], [5.759, 5.991, 20.426], [2.209, 6.013, 20.554], [5.725, 6.995, 24.332], [5.57, 7.447, 18.924], [3.976, 0.586, 23.899], [7.514, 4.97, 20.223], [7.358, 9.852, 20.192], [0.608, 4.521, 16.819], [2.225, 8.425, 22.796], [9.226, 3.178, 22.816], [9.224, 4.552, 24.285], [2.227, 1.738, 24.336], [9.544, 1.804, 15.164], [5.726, 8.425, 22.796], [0.551, 9.833, 20.092], [2.508, 2.274, 18.768], [5.777, 2.095, 19.196], [2.322, 7.337, 18.981], [4.012, 4.837, 20.25], [3.888, 10.115, 20.197], [7.475, 5.844, 23.911], [3.975, 5.845, 23.91], [5.76, 8.591, 20.653], [9.225, 6.994, 24.331], [5.724, 9.799, 24.263], [0.398, 3.428, 18.628], [2.223, 4.552, 24.285], [5.726, 3.177, 22.817], [4.86, 0.311, 14.567], [1.938, 0.876, 17.309], [2.117, 0.682, 20.191], [0.475, 5.844, 23.909], [1.036, 5.902, 18.302], [3.973, 4.585, 22.331], [0.476, 0.588, 23.899], [9.451, 7.85, 17.982], [4.108, 1.002, 18.715], [6.87, 9.111, 18.329], [0.474, 4.586, 22.33], [5.725, 4.553, 24.285], [7.476, 4.587, 22.33], [2.171, 8.618, 20.655], [0.476, 2.063, 22.521], [9.228, 9.797, 24.264], [2.224, 6.994, 24.33], [5.674, 0.597, 20.576], [3.976, 7.308, 22.514], [0.474, 7.308, 22.513], [9.226, 8.424, 22.796], [9.289, 5.857, 20.248], [2.253, 3.442, 20.555], [2.227, 3.177, 22.816], [9.226, 1.737, 24.338], [7.475, 7.308, 22.513], [7.477, 2.062, 22.522], [9.199, 3.33, 20.615], [0.481, 3.128, 15.286], [0.517, 4.887, 20.182], [5.728, 1.737, 24.338], [2.226, 9.8, 24.264], [8.914, 2.454, 17.033], [9.207, 9.066, 20.612], [3.971, 9.833, 22.311], [7.364, 3.608, 18.701], [2.415, 3.443, 16.975], [6.267, 9.83, 16.187], [3.949, 6.197, 18.669], [10.389, 7.584, 15.232], [6.467, 1.649, 13.514], [5.259, 6.486, 15.378], [3.481, 9.11, 13.036], [3.922, 8.73, 18.749], [6.765, 3.666, 16.372], [2.487, 3.525, 12.879], [7.172, 6.235, 18.325], [3.499, 1.153, 12.528], [7.699, 1.133, 19.326], [6.082, 1.82, 17.1], [1.378, 9.929, 16.417], [9.14, 2.338, 18.898], [9.227, 5.226, 16.693], [7.861, 2.953, 14.65], [8.428, 6.904, 17.011], [2.219, 0.328, 14.736], [9.19, 6.791, 13.102], [7.577, 0.428, 15.131], [10.215, 0.868, 19.14], [3.046, 3.529, 14.957], [10.222, 10.492, 15.95]]}, "run_times": ["melt and quench of 2 cells with the learned potential PET-MAD, 64 runs (170 atoms): 2,594 to 6,460 s each on 4 vCPUs (AMD EPYC, Intel Xeon).", "r²SCAN relaxation, 128 runs (170 atoms): 470 to 13,228 s each on 16 vCPUs (AMD EPYC, Intel Xeon).", "HSE06 single point, 4 runs (170 atoms): 803 to 1,091 s each on 16 vCPUs (AMD EPYC)."]}